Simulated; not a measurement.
{"formula": "CrP4O12", "space_group": "C2/c", "property": "Bader charges", "method": {"name": "r²SCAN+U (U = 1 eV on Cr), with Bader's analysis of the density", "program": "our DFT code", "known_error": "In our tests on over 100 crystals, our DFT code's and VASP's mean charges of an element differed by 0.01 e in the median, and by about 0.3 e at most, in perchlorates, where our DFT code's match a calculation with all the electrons."}, "notes": ["Sites are numbered by element in the order of the structure's list, and are given only where an element's atoms differ by 0.05 e or more.", "A Bader charge is not an oxidation state: in a salt it's usually smaller, and in an alloy it also counts how the atoms share the space.", "Our own script averages the atoms' charges, and gives any maximum of the density on a bond between two like atoms of a non-metal or metalloid to those atoms.", "Electrons between the atoms, as in an electride, count as an atom's unless the density has a maximum there.", "The remaining notes are on the crystal's structure and ground state.", "r²SCAN+U can choose the wrong magnetic order, or give one to a crystal that really has none."], "caution": "The crystal's structure or ground state is in some doubt; see the notes after the results.", "structure": {"cell": {"a": 11.82, "b": 8.126, "c": 9.694, "beta": 116.82}, "sites": [["Cr", "4c", 0.25, 0.25, 0], ["P", "8f", 0.0011, 0.2394, 0.4702], ["P", "8f", 0.1848, 0.0129, 0.6943], ["O", "8f", 0.0118, 0.3898, 0.3947], ["O", "8f", 0.0591, 0.0902, 0.1524], ["O", "8f", 0.0732, 0.2419, 0.9353], ["O", "8f", 0.1381, 0.1651, 0.5787], ["O", "8f", 0.225, 0.4117, 0.8395], ["O", "8f", 0.233, 0.0725, 0.8563]], "relaxed_in": "r²SCAN+U (U = 1 eV on Cr)", "starting_structure": "a calculated one from the Materials Project"}, "values": {"mean_charges_e": {"Cr": 2.15, "P": 3.87, "O": -1.47}, "charges_of_unlike_sites_e": {"P1": 3.85, "P2": 3.9, "O1": -1.35, "O2": -1.59, "O3": -1.37, "O4": -1.59, "O5": -1.45, "O6": -1.46}, "mean_basin_volumes_Å3": {"Cr": 7.1, "P": 2.9, "O": 15.6}}, "ground_state": {"method": "r²SCAN+U", "program": "our DFT code", "energy_above_hull_meV_per_atom": 82, "magnetic_order": "ferromagnetic", "kind_of_order_is_decided_in_this_method": false}, "notes_on_the_results": {"notes": ["The remaining notes are on the crystal's structure and ground state.", "Started from a learned potential's guess instead, DFT relaxes the crystal into another form, with space group C2/c and 12.17 Å³ per atom, which is 7 meV per atom lower, and which the energy above the hull doesn't count.", "The crystal comes out as a metal with its U, which suits insulators: a U favours moments, and an order of charges or orbitals that would open a gap can be missed."]}, "run_times": {"this_property": ["Our DFT code, r²SCAN+U single point with Bader charges (34 atoms, 240 k-points, spin-polarised): 54 s on 16 vCPUs (AMD EPYC)."]}}